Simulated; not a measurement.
{"formula": "C15H18N2O5", "space_group": "P-1", "property": "orbital make-up of the electronic states", "method": {"name": "r²SCAN+rVV10, with Löwdin's projections of the states", "program": "our DFT code", "known_error": "In our tests on 61 crystals, our DFT code and VASP agreed within 0.05 eV on a centre and 1 point on a share nine times in ten, but another choice of orbitals often changes a share by 10 to 60% of itself, and typically moves a centre by 0.1 eV, or by 0.3 for an early metal's d and 0.7 for a metal's p."}, "notes": ["Our DFT code projects the states on free atoms' orbitals, made orthogonal by Löwdin's method, and our own script averages over energy, so counts and shares are approximate.", "A shell's centre is the mean energy of the middle 80% of its filled states, over all its element's atoms, and its marks are the means around their 10% and 90% points. Its count includes its share of the bonds, so a formally empty shell has one too.", "Energies are from the valence-band top, and states are counted down to −12 eV. A shell may have gaps between its marks, so its centre is a mean and needn't be a level. Weight in a distant band can pull a mark far out, and the centre too.", "The shares of the highest filled and the lowest empty state are means over any states that are degenerate with them. Those within 0.3 eV can differ, since a flatter band nearby can outweigh that state.", "The rest of the states lies in shells that aren't named, such as most elements' outer s, or in no orbital, as between the atoms.", "The remaining notes are on the crystal's structure and ground state.", "In a crystal of molecules, the gap in r²SCAN+rVV10 was typically 35 to 45% narrower than by G₀W₀ in our tests."], "caution": "Some of these results are doubtful; see the notes after them.", "values": {"filled_shells": {"C 2p": {"electrons_per_atom": 2.7, "centre_eV": -4.93, "lower_mark_eV": -9.5, "upper_mark_eV": -0.9}, "H 1s": {"electrons_per_atom": 0.6, "centre_eV": -6.23, "lower_mark_eV": -9.7, "upper_mark_eV": -3.2}, "O 2p": {"electrons_per_atom": 4.8, "centre_eV": -4.31, "lower_mark_eV": -8.2, "upper_mark_eV": -1.8}, "N 2p": {"electrons_per_atom": 3.7, "centre_eV": -4.94, "lower_mark_eV": -10.2, "upper_mark_eV": -1.0}}, "shares_within_0.3_eV_of_the_valence_band_top_percent": {"C 2p": 86, "N 2p": 11, "O 2p": 3, "the rest": 1}, "shares_within_0.3_eV_of_the_conduction_band_bottom_percent": {"C 2p": 74, "N 2p": 11, "O 2p": 11, "H 1s": 1, "the rest": 3}, "shares_of_the_highest_filled_state_percent": {"C 2p": 85, "O 2p": 7, "N 2p": 7, "the rest": 1}, "shares_of_the_lowest_empty_state_percent": {"C 2p": 74, "O 2p": 12, "N 2p": 10, "H 1s": 1, "the rest": 3}}, "structure": {"cell": {"a": 6.66, "b": 10.623, "c": 11.306, "alpha": 115.27, "beta": 101.11, "gamma": 97.89}, "sites": [["C", "2i", 0.1649, 0.2902, 0.0193], ["C", "2i", 0.2049, 0.0716, 0.2501], ["C", "2i", 0.1975, 0.6778, 0.5864], ["C", "2i", 0.2094, -0.0008, 0.3269], ["C", "2i", 0.2267, 0.8118, 0.5907], ["C", "2i", 0.2319, 0.6768, 0.7109], ["C", "2i", 0.2407, 0.3021, 0.2362], ["C", "2i", 0.2538, 0.2214, 0.3144], ["C", "2i", 0.2621, 0.0746, 0.4694], ["C", "2i", 0.2612, 0.9971, 0.5489], ["C", "2i", 0.2879, 0.9419, 0.7134], ["C", "2i", 0.2905, 0.8053, 0.8342], ["C", "2i", 0.3108, 0.2975, 0.4567], ["C", "2i", 0.3146, 0.2252, 0.5334], ["C", "2i", 0.3189, 0.9389, 0.8378], ["H", "2i", 0.039, 0.4099, 0.812], ["H", "2i", 0.0203, 0.328, 0.0194], ["H", "2i", 0.1568, 0.2107, 0.917], ["H", "2i", 0.168, 0.5531, 0.2448], ["H", "2i", 0.1545, 0.5796, 0.4908], ["H", "2i", 0.1613, 0.0122, 0.1399], ["H", "2i", 0.1712, 0.7782, 0.3876], ["H", "2i", 0.1699, 0.8829, 0.2749], ["H", "2i", 0.216, 0.5758, 0.7145], ["H", "2i", 0.3007, 0.3807, 0.058], ["H", "2i", 0.3147, 0.7989, 0.9291], ["H", "2i", 0.3104, 0.6742, 0.1596], ["H", "2i", 0.3525, 0.4138, 0.5065], ["H", "2i", 0.3566, 0.2854, 0.6434], ["H", "2i", 0.3474, 0.5631, 0.9535], ["H", "2i", 0.3629, 0.0369, 0.9337], ["H", "2i", 0.3949, 0.4163, 0.867], ["H", "2i", 0.4743, 0.2131, 0.8054], ["O", "2i", 0.1167, 0.6275, 0.2273], ["O", "2i", 0.1857, 0.218, 0.1015], ["O", "2i", 0.2744, 0.4332, 0.2886], ["O", "2i", 0.297, 0.477, 0.8647], ["O", "2i", 0.4285, 0.6919, 0.1239], ["N", "2i", 0.2101, 0.851, 0.4894], ["N", "2i", 0.3083, 0.0556, 0.6843]], "relaxed_in": "r²SCAN+rVV10", "starting_structure": "a measured one from the Crystallography Open Database"}, "ground_state": {"method": "r²SCAN+rVV10", "program": "our DFT code", "energy_above_hull_meV_per_atom": 139, "magnetic_order": "none"}, "notes_on_the_results": {"notes": ["What a shell has below the lowest energy that is counted, as in the 2s bands of N, O and F, is left out, so its count can be short. That limit may run through a band here, so the marks and centres of N 2p may depend on it.", "The remaining notes are on the crystal's structure and ground state.", "Its volume ends 6% smaller than in the measured structure from which it began. The calculation leaves out thermal and zero-point expansion."]}, "run_times": {"this_property": ["Our DFT code, r²SCAN+rVV10 single point with density of states (80 atoms, 36 k-points, 324-point k-mesh for the density of states): 7.8 min on 16 vCPUs (Intel Xeon)."]}}